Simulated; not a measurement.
{"formula": "Cu2ZnSnSeS3", "space_group": "P1", "property": "point defect", "of": {"defect": "Li on Zn's site"}, "method": {"name": "HSE06 supercell at one k-point, with the atoms held where r²SCAN left them after a search in PBEsol, and corrected for its size", "program": "VASP 6.6.1, with our DFT code for the band gap and the permittivities, and pydefect 0.10.1 for the correction"}, "notes": ["Charges from +1 to −1 were calculated, in a supercell of 48 atoms whose images lie 10.3 Å apart. There, at one mean-value k-point, away from Γ, VASP relaxed eight defect structures with PBEsol, and then, with r²SCAN, the best at each charge that the defect held. A relaxation stops, often at its first step in the second functional, once it is predicted to gain under 4 meV more in the first or 8 meV in the second, and that gain is counted. One that runs out of steps may have up to 50 meV left. The size correction (after Kumagai and Oba) uses a static permittivity of 11.3 to 12.0 by axis, from our DFT code's perturbation theory with r²SCAN. That functional gives this crystal a direct gap of only 0.37 eV, so the permittivity is a rough one, from a coarse k-mesh that avoids the points of high symmetry.", "Only the nearest neighbours are listed, so longer bonds may be left out.", "A shallow level's depth isn't the hybrid's own, since the model takes its mass and permittivity from the study in r²SCAN.", "The remaining notes are on the crystal's structure and ground state.", "r²SCAN puts Cu's and Ag's filled d levels too high, so such a compound's gap is typically 0.6 to 1.1 eV too narrow, and can close."], "values": {"host_band_gap_eV": 1.16, "stable_charges": [0, -1], "transition_levels": [{"charges": "0/-1", "above_valence_band_eV": 0.06, "below_conduction_band_eV": 1.1, "kind": "shallow acceptor"}]}, "structure": {"cell": {"a": 5.484, "b": 5.479, "c": 6.722, "alpha": 114.16, "beta": 114.22, "gamma": 89.84}, "sites": [["Cu", "1a", 0, 0, 0], ["Cu", "1a", 0.2061, 0.736, 0.4715], ["Zn", "1a", 0.4732, 0.5179, 0.9916], ["Sn", "1a", 0.7311, 0.2601, 0.4845], ["Se", "1a", 0.5979, 0.1151, 0.7468], ["S", "1a", 0.1143, 0.6496, 0.7428], ["S", "1a", 0.3364, 0.3847, 0.2277], ["S", "1a", 0.8604, 0.8702, 0.2272]], "relaxed_in": "r²SCAN", "starting_structure": "a calculated one from the Materials Project"}, "ground_state": {"method": "r²SCAN", "program": "our DFT code", "energy_above_hull_meV_per_atom": 13, "magnetic_order": "none"}, "notes_on_the_results": {"notes": ["VASP then ran HSE06 on two of the defect's structures and on the perfect cell, with the atoms held. Those are the states that were stable in r²SCAN or might become so, and the hybrid hasn't tested any other charge. The valence-band top is the perfect cell's highest level, moved by r²SCAN's step from its k-point to the true top, and the gap of 1.2 eV is HSE06's by our DFT code. These values leave out spin–orbit coupling, which hardly changes the ground state's gap.", "As the Fermi level rises through the gap, the defect's charge goes from 0 to −1. (0/−1) is shallow: no deeper state of its hole was found, and a hydrogen-like model with a calculated band mass of 0.61 free-electron masses binds it by roughly 0.062 eV. No positive state was found to be stable in the gap.", "Counting from the valence-band top, the study from r²SCAN's energies, in the same gap, has (0/−1) shallow, about 0.062 eV from the valence-band top by a hydrogen-like model.", "At a charge of −1, it has 3 S at 2.38 Å and 1 Se at 2.49 Å, where Zn had 3 S at 2.35 Å and 1 Se at 2.45 Å."], "on_the_method": {"known_error": "Only two deep acceptors' levels were checked, which were 0.06 and 0.13 eV deeper than measured."}}, "run_times": {"this_property": ["Our DFT code, r²SCAN single point (8 atoms, 72 k-points): 13 s on 4 vCPUs (AMD EPYC).", "Our DFT code, HSE06 single point with band energies (8 atoms, 100 k-points, bands at 2 k-points): 2.4 min on 16 vCPUs (AMD EPYC).", "Our DFT code, r²SCAN single point with band energies (8 atoms, 160 k-points, bands at 4 k-points): 27 s on 4 vCPUs (AMD EPYC).", "Our DFT code, r²SCAN DFPT permittivity and Born charges with their ground state (8 atoms, 4×4×4 k-mesh): 95 s on 16 vCPUs (AMD EPYC).", "Our DFT code, r²SCAN DFPT Γ-point phonons with their ground state (8 atoms, 4×4×4 k-mesh): 40 s on 16 vCPUs (AMD EPYC).", "pydefect, finite-size charge corrections, 8 runs: 2 to 3 s each on 4 vCPUs, summing to 21 s.", "Its runs, timed or not, include those on the perfect crystal, and the semilocal search for the defect's structures."]}}